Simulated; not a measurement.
{"formula": "CuAgIn", "space_group": "Pnma", "property": "optical response and colour of a metal", "method": {"name": "r²SCAN", "program": "dft", "known_error": "In our tests on 21 metals, its reflectance near 633 nm missed the measured one by 4 percentage points in the median, but by 19 to 28 in copper, TiN and AuAl₂, and in an earlier test by 38 in VN."}, "notes": ["The spectrum is that of independent particles, without local fields or spin–orbit coupling. The free electrons' damping isn't calculated, but taken as 0.1 eV. The transitions between bands are smeared by 0.1 eV, and their lifetimes, which would smooth peaks and dips, are left out.", "A reflectance is a flat surface's at normal incidence, and the colour is that of its mirror reflection in daylight. They and ε are means over polarisations. The film is free-standing and has that mean ε, and the sunlight is AM1.5G. The sphere is far smaller than the wavelength, and a value for a range is a mean over photon energy.", "r²SCAN puts the filled d bands of Cu and Ag too high, so any transitions from them begin too low, in a true metal by some tenths of an eV.", "The lowest plasmon is taken as the first energy at which ε₁ rises through zero with an ε₂ under 2, or under 5 if that zero is sharp. The strongest peak of energy loss can lie far higher. Over 8 eV ε₁ often grazes zero, so the plasmon can be many eV wide, and another zero could have counted. Its energy hasn't been tested against measurement."], "structure": {"cell": {"a": 5.596, "b": 4.406, "c": 8.225}, "sites": [["Cu", "4c", 0.2192, 0.25, 0.1128], ["Ag", "4c", 0.0307, 0.25, 0.7763], ["In", "4c", 0.2089, 0.25, 0.4345]], "relaxed_in": "r²SCAN", "starting_structure": "a calculated one from the Open Quantum Materials Database"}, "values": {"unscreened_plasma_energy_of_free_electrons_eV": 7.11, "least_unscreened_plasma_energy_over_polarisations_eV": 6.43, "polarisation_of_plasmon_and_onset": "along c", "lowest_plasmon_eV": 11.35, "interband_onset_eV": null, "reflectance_percent": {"450 nm": 72, "550 nm": 73, "633 nm": 73, "650 nm": 73}, "permittivity_at_633_nm": {"ε1": -18, "ε2": 23}, "interband_ε2": {"0.5 eV": 52, "0.75 eV": 42, "1 eV": 35, "1.25 eV": 30, "1.5 eV": 30, "2 eV": 22, "3 eV": 8.1, "5 eV": 3.6}, "plasmonic_quality_−ε1/ε2_at_633_nm": 0.78, "colour_CIELAB": {"L*": 88, "a*": -1, "b*": 0, "C*": 1}, "sunlight_absorbed_by_an_opaque_piece_percent": 25, "daylight_through_a_10_nm_film_percent": 19, "width_of_hyperbolic_range_eV": 0.0, "absorption_of_a_small_sphere_in_water_um2_per_um3": {"400 to 700 nm": 13, "700 to 1350 nm": 3.3}, "mean_interband_ε2_from_800_to_2500_nm": 36}, "ground_state": {"method": "r²SCAN", "program": "dft", "energy_above_hull_meV_per_atom": 72, "magnetic_order": "none"}, "notes_on_the_results": {"notes": ["The free electrons' plasma energy is 7.11 eV (6.4 along a, 7.4 along b and 7.5 along c). The plasmon is given for light polarised along c, where the crystal conducts best. With the transitions between bands, the lowest plasmon lies at 11.35 eV, where that polarisation's ε₁ rises through zero and ε₂, with the free electrons' part, is 1.2.", "For light polarised along c, the ε₂ of the transitions between bands is already over 1 at 0.3 eV, the lowest energy that is looked at, so no onset is given. A clear window, in which it stays under 1 just above the plasmon, is looked for only where the plasmon lies under 5 eV.", "At 633 nm, depending on the polarisation, it reflects 75% along a, 68% along b and 74% along c, a contrast of 7 points.", "The absorption of a small sphere of it in water has no strong, clear peak between 0.5 and 5 eV, but rises to 143 μm² per μm³ by 5 eV. The sphere's plasmon needs ε₁ near −3.5 and a small ε₂."]}, "run_times": {"this_property": ["r²SCAN single point with independent-particle optics (12 atoms, 288 k-points, 144-point k-mesh for the optics, 165 bands, k·p interpolation between the k-points): 4.7 min on 4 vCPUs (Intel Xeon)."]}}